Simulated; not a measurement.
{"formula": "La2MnSb4", "space_group": "P-4m2", "property": "magnetic ground state among collinear orders", "method": {"name": "r²SCAN+rVV10", "program": "dft", "known_error": "On metals of V to Ni other than oxides and halides in our tests, it told rightly whether a magnet has a net moment or is an antiferromagnet in 82 of 96, made strong magnets' net moments 14% too large on average, and gave moments to 13 of 22 that have no magnetic order. Its competing phases and elements may have used any of our builds. Put on one zero, their energies agreed within 0.13 meV per atom in nine of ten, but about one magnetic run in fifty ended in another state."}, "notes": ["The moments are spins alone, and a site's is that within a sphere whose radius is about 0.4 of its atom's shortest bond.", "A label such as Sb3 counts that element's sites, in the structure's order.", "The values with spin–orbit coupling rest on a further run, with no atom moved and the spins started along c. All the others leave it out.", "The polarisation is averaged over about 0.1 eV.", "Moments that are too large can reverse the polarisation's sign, as they do in iron.", "In our tests, without rVV10, r²SCAN made most magnetic metals' net moments too large, a few by over half. A weak moment can be several times too large, and even a large one may not be real."], "caution": "Some of these results are doubtful; see the notes after them.", "values": {"magnetic_order": "ferromagnetic", "kind_of_order_is_decided_in_this_method": true, "net_moment_μB_per_formula_unit": 4.52, "magnetisation_T": 0.26, "site_moments_μB": {"La": 0.07, "Mn": 4.07, "Sb3": -0.05}, "with_spin_orbit": {"sizes_of_spin_moments_μB": {"Mn": 4.06}, "net_spin_moment_μB_per_formula_unit": 4.51}, "without_it_on_the_same_k_points": {"sizes_of_spin_moments_μB": {"Mn": 4.06}, "net_spin_moment_μB_per_formula_unit": 4.5}, "list_of_orders": [{"order": "parallel spins", "energy_meV_per_magnetic_atom": 0}, {"order": "spins opposed in none of the Mn–Mn pairs at 4.44 Å and all at 10.32 Å", "energy_meV_per_magnetic_atom": 3.4}, {"order": "spins opposed in half of the Mn–Mn pairs at 4.44 Å and all at 10.32 Å", "energy_meV_per_magnetic_atom": 16.9}, {"order": "spins opposed in 1/4 of the Mn–Mn pairs at 4.44 Å and none at 10.32 Å", "energy_meV_per_magnetic_atom": 19.2}, {"order": "spins opposed in all of the Mn–Mn pairs at 4.44 Å and none at 10.32 Å", "energy_meV_per_magnetic_atom": 42}]}, "structure": {"cell": {"a": 4.428, "c": 10.388}, "sites": [["La", "2g", 0, 0.5, 0.2524], ["Mn", "1a", 0, 0, 0], ["Sb", "1c", 0.5, 0.5, 0.5], ["Sb", "1d", 0, 0, 0.5], ["Sb", "2g", 0, 0.5, 0.8562]], "relaxed_in": "r²SCAN+rVV10", "starting_structure": "a calculated one from the Materials Project"}, "ground_state": {"method": "r²SCAN+rVV10", "program": "dft", "energy_above_hull_meV_per_atom": 36}, "notes_on_the_results": {"notes": ["By their coarse meshes of k-points, the list's energies can be several meV off.", "This is the lowest state found from seven collinear starts. The list's distances and energies, per Mn, are from rougher runs with fewer k-points, on the structure relaxed from parallel spins. With the two compared states relaxed and with the full k-points, the best other state lies 4.6 meV per Mn higher. The list leaves out further states, from +20 up."]}}